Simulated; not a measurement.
{"formula": "Ba3GeSe5", "space_group": "Pnma", "property": "effective masses", "method": {"name": "r²SCAN+rVV10 without spin–orbit coupling or phonons, as the bare bands' conductivity masses, averaged over each edge's carriers at 300 K", "program": "The DFT code and BoltzTraP2 26.3.1", "known_error": "In our tests against HSE06 with spin–orbit coupling, r²SCAN's mean masses were 8% off for the electrons of 12 semiconductors and 13% off for the holes of nine, which were mostly too light."}, "notes": ["A carrier's mass is the harmonic mean over directions.", "The distance to the next band is the least at one k-point, among the states within 0.1 eV of the edge.", "Coordinates of k are in the reciprocal axes of the conventional cell.", "The remaining notes are on the crystal's structure and ground state.", "The gap in r²SCAN+rVV10 is typically 20 to 30% too narrow, by our tests."], "values": {"electron_mass_mₑ": 0.92, "electron_masses_by_direction_mₑ": {"along b": 0.48, "along c": 1.5, "along a": 1.9}, "electron_density_of_states_mass_mₑ": 1.7, "effective_density_of_conduction_states_at_300_K_per_cm3": 5.4e+19, "conduction_bottom_at": "near k = (0, 0, 0.39)", "distance_to_the_next_conduction_band_eV": 0.0, "hole_mass_mₑ": 1.1, "hole_masses_by_direction_mₑ": {"along a": 0.46, "along c": 2.3, "along b": 4.8}, "hole_density_of_states_mass_mₑ": 1.4, "effective_density_of_valence_states_at_300_K_per_cm3": 4.2e+19, "valence_top_at": "Γ", "distance_to_the_next_valence_band_eV": 0.0}, "structure": {"cell": {"a": 12.452, "b": 9.945, "c": 8.943}, "sites": [["Ba", "4c", 0.0177, 0.25, 0.1129], ["Ba", "8d", 0.1826, 0.0153, 0.5748], ["Ge", "4c", 0.3981, 0.25, 0.807], ["Se", "4c", 0.0033, 0.25, 0.4778], ["Se", "4c", 0.2117, 0.25, 0.8475], ["Se", "4c", 0.2633, 0.25, 0.3154], ["Se", "8d", 0.0557, 0.5575, 0.1755]], "relaxed_in": "r²SCAN+rVV10", "starting_structure": "a calculated one from the Open Quantum Materials Database"}, "ground_state": {"method": "r²SCAN+rVV10", "program": "dft", "energy_above_hull_meV_per_atom": 3, "magnetic_order": "none"}, "run_times": {"this_property": ["r²SCAN+rVV10 single point with band energies, 7 runs (36 atoms, 12 k-points): from 15 s (bands at 1 k-point) to 2.9 min (bands at 240 k-points) on 16 vCPUs, summing to 12 min.", "BoltzTraP2, band interpolation and Boltzmann transport (36 atoms, 11 bands, 431 irreducible k-points): 6 s on 4 vCPUs (AMD EPYC).", "Together these used 3.2 vCPU-hours."]}}